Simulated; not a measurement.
{"film": "TiSi2", "face": "C54-TiSi₂(131)", "precursor": "TiBr4", "co_reactants": ["Si3H8"], "about": "A calculated cycle of thermal atomic layer deposition (ALD), in growth on one face of the film itself, so it says nothing of nucleation on another material. Its values are calculated, and use a measurement only where they say so. The precursor and the process may never have been tried, and volatility wasn't calculated. * marks an adsorbed species, (g) a gas and (s) a solid. Formulas show which atoms are joined, and no multiple bonds.", "caveat": "In rev-vdW-DF2's tests of this slab with Cl, CO and an adatom, a finer k-mesh than the energies' moved an energy of adsorption by up to 0.01 eV (0.8%), a wider cell (where the site was the same) by 0.008 eV (0.5%), and more held layers by 0.01 eV (0.7%), where the percentages are of those energies' mean size. By rev-vdW-DF2's static energies this ending would take up more Si even at the film's Si-poor limit, so a lone fragment here binds to a face that would probably be partly covered. The film is taken to be this form of the crystal, though it may grow in another, or be amorphous.", "series": ["Thermal ALD on C54-TiSi₂(131) with Si3H8, in which the metal's precursor changes", "Thermal ALD on C54-TiSi₂(131) from TiBr4, in which the co-reactant changes", "Thermal ALD from TiBr4 and Si3H8, in which the film or its face changes"], "conditions": "TiBr4 at 10 Pa for 2 s, then Si3H8 at 100 Pa for 10 s, each followed by 5 s in vacuum.", "method": {"slab": "The slab was cut from the crystal at rev-vdW-DF2's lattice (a = 4.805, b = 8.267, c = 8.541 Å), and is 7.5 Å thick, with its lowest 50% of atoms held and Si and Ti outermost. In rev-vdW-DF2 its surface energy is 10% above that of the lowest face that was tried, (111), at chemical potentials midway between those of the film's equilibria with its two neighbouring solids.", "dft": "Plane-wave PAW DFT in our DFT code. Each adsorbed fragment and each step was calculated alone on a slab about 11 to 14 Å wide. Learned potentials proposed poses and paths, and rev-vdW-DF2 gave the structures and the adsorbates' harmonic vibrations. r²SCAN+rVV10, optB88-vdW and RPBE are single points on those. optB88-vdW is close kin to rev-vdW-DF2, so their agreement shows little. RPBE has no dispersion, and can leave a molecule unbound on those structures, which acts as a false barrier to its landing, so its kinetics means little for bulky precursors.", "network": "The steps were listed by rule: the loss of each ligand, the scissions of small fragments, chosen transfers of H and of ligands, and the ways to volatile products. A step outside that list may be faster. A metal complex or silane that any of our cycles doses is taken only in the pose in which it lands, even where a step makes it on the face. Some have a form that is lower by 0.2 to about 2 eV, so such a step can be far too slow.", "rates": "Harmonic transition-state theory, on the adsorbates' own modes less a saddle's lowest, with those under 50 cm⁻¹ raised to that, and ideal gases with their full entropy. There's no tunnelling, and equivalent paths count once. Diffusion and a molecule's landing in its adsorbed state are assumed to have no barrier. An atom joins or leaves a solid, with no barrier, as a bare adatom. On a flat face a lone one usually lies well above the solid, so the last ligand may leave more easily at a real step or island. A metal atom can also do so with one of the face's O, as at a kink, and in a further run with one halogen. Either can give etching, which may or may not be real. Where DFT's layers of a compound film's own elements, or of Al or Zn, gather into islands, atoms also pass straight between those and the solids, which can speed etching as well as growth, though a step's values are a lone adatom's. Other atoms first have to leave theirs.", "simulation": "Our own mean-field rate equations, with 15 sites a nm² and nothing fitted to measurements, ran from the clean face for up to 100 cycles. Residues can go on building up for thousands, so even a growth that isn't marked as still changing may later fall, or stop. By-products never return, one with a metal, Si or B but no C or H leaves no faster than its vapour pressure in that functional allows (where it isn't also a reactant, and the calculated solids and 100 Pa of O2 can make it up; RPBE's is often many powers of ten above the others', and can give false etching), and the face keeps its structure. In a cycle, residues stay on top and block the face, and a solid that their chemical potentials favour is only noted. The precursor was also run by itself, on the steps that all its cycles on this face share, and once more with its metal's carbides, nitrides, oxides and phosphides free to grow and one atomic layer of the film within reach. Any carbon of its own can also become graphite, with no barrier, in a third such run, and in no other. In those three its own O, and its N except on a nitride, are crowded as its other fragments are. No other solid has a surface of its own, so the model can miss the growth of an oxide that ends a real window. The cycles ended sooner only where they repeated exactly, or were very slow to integrate. Any others are marked as still changing if their deposit varied by over 5% plus 0.005 atoms a nm² in the last 30, unless they swing. A swing's mean can depend on the time steps. The metal and each calculated compound of the film's two elements can grow, with no barrier to nucleation or to mixing, though a bare metal atom reaches a compound only through its pure solid, and one atomic layer of the earlier film can react in each cycle, or in the whole of a reactant's run by itself. Many windows rest on that depth. Si or B that nothing takes up stays adsorbed, so its dose limits itself by assumption. Bare foreign adatoms that are under 1e-20 a site name no solid, unless the face also holds islands of them, or bare carbon chains.", "crowding": "A fragment's binding weakens as in DFT's layers of it, or of one with the same two or more atoms other than H, and steeply beyond the densest, which a small cell can make too sharp for a large ligand. Any other, and NH3, is raised by the layer's spreading pressure times its van der Waals footprint, and if it's volatile by at most its binding. Any attraction in DFT's layers is left out, unless single atoms gather into islands. A gas with a calculated vapour pressure counts as volatile above 1e-4 Pa, a sharp switch that can itself start or stop the growth. Only this cycle's own layers lend their curves, so another cycle on this face may crowd the same fragment differently. A molecule that may lie on top of the layer takes almost no room, so one that evaporates slowly can pile up past a layer. A metal complex's saddle is raised as its reactants are, and any other by the mean of its two sides. There are no hydrogen bonds between unlike species, so NH3 and H2O are hindered too much. In 5678 of our rev-vdW-DF2 calculations of a fragment or a saddle in a layer of another, made after this rule was chosen, the mean rise was 0.52 eV, and 0.80 eV by this rule, whose mean error was 0.50 eV (77% of the rises' mean size). 40% of those layers were of O, CO, Cl or F, and 75% on pure metals. A full layer can jam, since a step's products need their whole size in it, which can give a false lack of growth. Growth can be very sensitive to those sizes: making one residue 7% smaller cut one cycle's a hundredfold, and giving fragments that differ only in H their own sizes, in place of one, moved some onsets by over 200 K, in several functionals alike. The model also assumes that H crowds only H, that bare metal atoms crowd only each other, that a co-reactant's own O, N, halogen, Si, B, Al or Zn species crowd only each other (but for O beside a halide or oxide precursor), and that all the rest crowd each other. In DFT's layers those groups do crowd each other. The assumption stands in for a real layer's defects and for reactions on top of it, so the groups' amounts can add up to more than a real face holds. One further run has a single group."}, "checks_against_measurements": ["This model missed our pass mark against published processes (70% of each outcome right, and temperatures within 50 K, better than guessing their median and 75% in order). So did an earlier version, whose cases guided its changes. It ran at its own doses, on flat faces, and is fitted to no case, but wasn't built blind to any. Growth counted, self-limited or not, at any temperature that the paper tried, unless one foreign solid stayed favoured. The figures are rev-vdW-DF2's. Its new cases are too few for a pass. Of 6 processes that grew the metal, it grew it in 3, but all of those are just old cases with one more dose. In 6 that grew an oxide or a nitride, it grew no metal, but nothing else either. For 7 precursors, its temperatures of decomposition were a mean 219 K from the published ones (42% of the absolute temperature; +162 K with its sign), or 120 K (23%; +40 K) if their carbon can become graphite, against 85 K for guessing their median. Many of the published ones are only upper bounds, and one is disputed. On the old cases, which are no test of the changes, it grew the metal in 19 of the 24 that did (RPBE in 4, and rev-vdW-DF2 in 2 if every adsorbate crowds every other), and wrongly in 3 of the 11 that didn't. It was off by 78 K (16%; +58 K) in 18 lowest reported temperatures of growth, against 47 K for guessing, and by 267 K (50%; +255 K) in 8 of decomposition, or 126 K (24%; +37 K) with graphite, against 86 K. Temperatures outside 50 to 650 °C count as those ends, and without graphite 9 of the 15 precursors didn't decompose below 650 °C. Most of the processes that grew the metal burn the ligands of Ru, Rh or Ir, and none confirms the model's growth from a chloride, or of a silicide or an aluminide.", "The model also missed our pass mark on published processes for Co, Cu, Ni, Pt, W and four nitrides, with no silicide or aluminide among them. They were listed beforehand, but the model was then changed after runs on closely related cycles, and a few weren't calculated. In rev-vdW-DF2 it grew the metal in 13 of 15 that did (7 if every adsorbate crowds every other, and 4 in RPBE), though two of those were only a Cu precursor's own decomposition. The count stayed at 13 until more of nitrogen's steps were added, which made it 14, but that came after these results had been seen, so the gain is no test. It grew the metal in just 2 of 12 more that had been set aside as poorer tests. It grew a conducting nitride in 2 of 10 that did, and only from 450 °C. Of 28 that gave an oxide, another nitride or nothing, it wrongly grew the conductor in 11 (4 with that crowding), and nothing in 14. With O₂ or O₃ as the only co-reactant, all 12 processes of Co, Cu, Ni and W really gave oxides, but it gave the metal in 7. It was off by a mean 122 K (23% of the absolute temperature; +89 K with its sign) in 11 lowest reported temperatures of growth, most of all on the nitrides, against 79 K for guessing their median. In 11 temperatures of decomposition, many only bounds and none on Cu or Ni, it was off by 264 K (51%; +264 K), or 135 K (26%; +84 K) with graphite, against 66 K. Those figures count as 650 °C the 2 that didn't grow below that, and the 7 that didn't decompose (1 with graphite).", "Against the tabulated enthalpies of 26 whole reactions of 12 precursors (halides, carbonyls and RuO₄), for each molecule of precursor, the mean absolute error was 1.57 eV (47% of the mean size) in rev-vdW-DF2, 1.59 (47%) in r²SCAN+rVV10, 1.94 (57%) in optB88-vdW and 1.76 (52%) in RPBE. Every one was too far uphill in every method, so the methods' spread doesn't show this error. VASP repeated three of them in all but RPBE, and was a further 0.05 to 0.36 eV uphill (2% to 13% of the error). In rev-vdW-DF2, 93 differences between them of over 0.3 eV (5.1 on average) were 15% off, and 95% had the right sign. So rev-vdW-DF2 missed our pass mark (0.5 eV and 15%). For 3 that burn two precursors' ligands, the mean absolute error was 5.53 eV (8.9% of the mean size) in rev-vdW-DF2, 4.46 (7.1%) in r²SCAN+rVV10, 5.67 (9.1%) in optB88-vdW and 4.88 (7.8%) in RPBE. So rev-vdW-DF2 missed our pass mark (the same).", "Against 15 barriers of small molecules on Ru, Rh, Ir and NiAl, derived from measurements (three are those of functionals that match molecular beams, one of them RPBE), the mean absolute error was 0.41 eV (46% of the mean size) in rev-vdW-DF2, 0.50 (55%) in r²SCAN+rVV10, 0.35 (39%) in optB88-vdW and 0.16 (18%) in RPBE. On average rev-vdW-DF2 put the 7 from the gas 0.56 eV (77%) too low, the 5 splittings on the surface 0.29 eV (31%) too low and the 3 recombinations 0.28 eV (22%) too high. In rev-vdW-DF2, 29 differences between them of over 0.2 eV (0.87 on average) were 58% off, and 86% had the right sign. So rev-vdW-DF2 missed our pass mark (0.2 eV and 25%, with differences under 50% off and 85% right in sign). RPBE met it. Trends between faces are barely tested. No measured case had a halogen, a precursor or a large ligand, or was on Mo or a silicide.", "Against 9 binding energies of H, O and small molecules on Ru, Rh and Ir, derived from measurements, the mean absolute error was 0.33 eV (29% of the mean size) in rev-vdW-DF2, 0.49 (43%) in r²SCAN+rVV10, 0.33 (29%) in optB88-vdW and 0.29 (25%) in RPBE. In rev-vdW-DF2, all of them were too strong. RPBE's error is mostly that of NH₃ and two alkanes, which it binds too weakly or not at all. In rev-vdW-DF2, 7 differences between them of over 0.2 eV (0.61 on average) were 25% off, and 100% had the right sign. So rev-vdW-DF2 missed our pass mark (0.2 eV and 25%, with differences under 50% off and 85% right in sign). Trends between faces are barely tested. No measured case had a halogen, a precursor or a large ligand, or was on Mo or a compound."], "this_network": {"fragments": 31, "steps": {"with a saddle": 35, "with no saddle on their lowest proposed path": 4, "with an estimated top": 2, "dropped, since a fragment of theirs falls apart by itself": 2}, "layers": 6}, "how_steps_are_given": "Each functional's list is the reaction energy and the barrier (electronic, in eV), and log10 of the rate constant per second at 200, 300 and 400 °C. All are for the bare face, and count from reactants that lie apart, so crowding changes them. A rate is the constant times each reactant's coverage, and a landing's is for one site at its dose's pressure. The bonds and the prefactor are rev-vdW-DF2's, and the prefactor goes with the electronic barrier at 300 °C. The lists of fastest steps rank only scissions, chosen transfers and desorption, and not additions or most other reverse steps, which may be faster.", "cycle": {"simulation": "rev-vdW-DF2's at 400 °C", "outcome": "self-limited growth", "its last cycle's balance for each Ti atom, to two figures, without traces but with side reactions, which an endless supply of gas can make huge": "6.6 TiBr4(g) + 2.2 Si3H8(g) → TiSi2(s) + 5.6 TiBr3(g) + 4.7 SiBr2(g) + 8.9 H2(g) + 0.059 HBr(g)", "doubt": "For its gases to leave at 400 °C, the model's crowding has to weaken their binding: TiBr3's by at least 1.9 eV. On a real face they may stay, or react in another way.", "route": "One closed route along that cycle's net flows, for one unit of TiSi2. Others run beside it, so its net reaction needn't be the balance.", "net": {"reaction": "TiBr4(g) + 4/3 Si3H8(g) → TiSi2(s) + 2 SiBr2(g) + 16/3 H2(g)", "electronic energy, and free energy at 200, 300 and 400 °C with each gas at 1 bar, in eV": {"rev-vdW-DF2": [2.15, -0.79, -1.34, -1.89], "r²SCAN+rVV10": [3.0, 0.05, -0.5, -1.05], "optB88-vdW": [2.67, -0.28, -0.83, -1.38], "RPBE": [2.66, -0.29, -0.84, -1.39]}, "agreement": "The functionals agree on the sign at 300 °C, where they differ by up to 0.84 eV, or 96% of its mean size.", "by_other_methods": {"about": "Enthalpy at 298 K, partly from measurement. The gases and the solid's free atoms are in each method, in Gaussians, with rev-vdW-DF2's vibrations. The atoms condense by their elements' measured enthalpies of sublimation (CRC Handbook, 2000), and a compound forms from its elements in rev-vdW-DF2. It has no spin–orbit coupling, whose lowering of a heavy atom would put deposition further downhill. No rate or simulation uses it. Against the tabulated enthalpies of 12 reductions of gaseous halides and oxides by H₂, the mean absolute error was 0.46 eV (20% of the mean size) in ωB97M-V, 0.55 (23%) in ωB97M(2) and 0.35 (15%) in CCSD(T). So ωB97M-V missed our pass mark (0.5 eV and 15%). On the 26 reactions by which the slabs' methods were checked, the mean absolute error was 0.72 eV (21% of the mean size) in ωB97M-V, 0.85 (25%) in ωB97M(2) and 0.32 (9.4%) in CCSD(T). On the 3 that burn ligands, the mean absolute error was 1.68 eV (2.7% of the mean size) in ωB97M-V, 1.68 (2.7%) in ωB97M(2) and 0.32 (2.1%) in CCSD(T) (on the 1 that gave a value). No scored case had Rh or Ir.", "enthalpy_at_25_°C_eV": {"CCSD(T)": 1.74, "ωB97M-V": 1.01, "ωB97M(2)": 1.78}}}, "doses": [{"dose": "TiBr4", "sum": "TiBr4(g) + 3 Br* + 2 Si* → TiBr3* + 2 SiBr2(g)", "steps": [{"step": "TiBr4(g) → TiBr4*", "rev-vdW-DF2": [-3.56, 0.0, 3.6, 3.6, 3.5], "r²SCAN+rVV10": [-3.77, 0.0, 3.6, 3.6, 3.5], "optB88-vdW": [-3.51, 0.0, 3.6, 3.6, 3.5], "RPBE": [-1.71, 0.0, 3.6, 3.6, 3.5]}, {"step": "TiBr4* → TiBr3* + Br*, with no saddle by assumption", "note": "Many starts of TiBr4* fell apart as they relaxed on the learned potential PET-MAD, so the simulation lets it split and rejoin with no saddle, beside any path that has one. DFT didn't test that.", "reaction_energy_eV": {"rev-vdW-DF2": -0.84, "r²SCAN+rVV10": -0.89, "optB88-vdW": -0.96, "RPBE": -1.28}}, {"step": "Br* + Si* → SiBr*", "times": "2", "rev-vdW-DF2": [1.38, 1.52, -3.2, -0.4, 1.6], "r²SCAN+rVV10": [1.57, 1.75, -5.7, -2.4, -0.1], "optB88-vdW": [1.38, 1.51, -3.1, -0.3, 1.7], "RPBE": [1.48, 1.62, -4.3, -1.3, 0.8], "bonds_at_the_saddle": "Si–Br 3.20 Å", "log10_prefactor": 13.0}, {"step": "SiBr* + Br* → SiBr2(g)", "times": "2", "note": "No minimum was found for SiBr2*, whose pieces stand for it.", "rev-vdW-DF2": [3.42, 3.42, -18.8, -12.7, -8.4], "r²SCAN+rVV10": [3.62, 3.62, -21.0, -14.4, -9.9], "optB88-vdW": [3.43, 3.43, -19.0, -12.8, -8.5], "RPBE": [2.43, 2.43, -8.3, -4.0, -1.0], "log10_prefactor": 17.4}]}, {"dose": "Si3H8", "sum": "TiBr3* + 4/3 Si3H8(g) → TiSi2(s) + 16/3 H2(g) + 3 Br* + 2 Si*", "steps": [{"step": "Si3H8(g) → Si3H8*", "times": "4/3", "rev-vdW-DF2": [-2.23, 0.0, 4.9, 4.9, 4.8], "r²SCAN+rVV10": [-2.44, 0.0, 4.9, 4.9, 4.8], "optB88-vdW": [-1.89, 0.0, 4.9, 4.9, 4.8], "RPBE": [-0.68, 0.0, 4.9, 4.2, 3.4]}, {"step": "Si3H8* → SiH3SiHSiH3* + H*, with no saddle by assumption", "times": "4/3", "note": "Many starts of Si3H8* fell apart as they relaxed on the learned potential PET-MAD, so the simulation lets it split and rejoin with no saddle, beside any path that has one. DFT didn't test that.", "reaction_energy_eV": {"rev-vdW-DF2": -0.62, "r²SCAN+rVV10": -0.6, "optB88-vdW": -0.65, "RPBE": -0.61}}, {"step": "TiBr3* → TiBr2* + Br*", "rev-vdW-DF2": [-0.2, 0.49, 7.2, 8.1, 8.8], "r²SCAN+rVV10": [-0.15, 0.56, 6.5, 7.5, 8.2], "optB88-vdW": [-0.21, 0.54, 6.6, 7.7, 8.4], "RPBE": [-0.21, 0.62, 5.8, 6.9, 7.7], "bonds_at_the_saddle": "Ti–Br 3.47 Å", "log10_prefactor": 12.4}, {"step": "SiH3SiHSiH3* → SiH3SiH* + SiH3*", "times": "4/3", "rev-vdW-DF2": [-0.83, 0.06, 12.2, 12.3, 12.4], "r²SCAN+rVV10": [-0.87, 0.05, 12.3, 12.4, 12.4], "optB88-vdW": [-0.72, 0.06, 12.1, 12.2, 12.3], "RPBE": [-0.83, 0.06, 12.1, 12.2, 12.3], "bonds_at_the_saddle": "Si–Si 2.72 Å", "log10_prefactor": 12.8}, {"step": "TiBr2* → TiBr* + Br*", "rev-vdW-DF2": [0.76, 0.95, 2.6, 4.3, 5.6], "r²SCAN+rVV10": [0.83, 1.04, 1.6, 3.5, 4.9], "optB88-vdW": [0.75, 0.96, 2.4, 4.2, 5.5], "RPBE": [0.72, 0.97, 2.3, 4.1, 5.4], "bonds_at_the_saddle": "Ti–Br 3.75 Å", "log10_prefactor": 12.7}, {"step": "SiH3SiH* → SiH3* + SiH*", "times": "4/3", "rev-vdW-DF2": [-0.61, 0.08, 11.8, 12.0, 12.1], "r²SCAN+rVV10": [-0.71, 0.09, 11.8, 11.9, 12.0], "optB88-vdW": [-0.67, 0.09, 11.8, 11.9, 12.0], "RPBE": [-0.66, 0.12, 11.4, 11.6, 11.8], "bonds_at_the_saddle": "Si–Si 3.07 Å", "log10_prefactor": 12.7}, {"step": "TiBr* → Ti* + Br*", "rev-vdW-DF2": [0.63, 0.75, 4.3, 5.7, 6.7], "r²SCAN+rVV10": [0.69, 0.79, 3.9, 5.3, 6.4], "optB88-vdW": [0.61, 0.74, 4.4, 5.8, 6.7], "RPBE": [0.63, 0.76, 4.2, 5.6, 6.6], "bonds_at_the_saddle": "Ti–Br 3.44 Å", "log10_prefactor": 12.3}, {"step": "SiH3* → SiH2* + H*", "times": "8/3", "rev-vdW-DF2": [-0.07, 0.37, 9.9, 10.6, 11.0], "r²SCAN+rVV10": [-0.07, 0.4, 9.7, 10.3, 10.8], "optB88-vdW": [-0.06, 0.36, 10.0, 10.7, 11.1], "RPBE": [-0.03, 0.41, 9.5, 10.2, 10.7], "bonds_at_the_saddle": "Si–H 2.75 Å", "log10_prefactor": 13.8}, {"step": "SiH2* → SiH* + H*", "times": "8/3", "rev-vdW-DF2": [0.02, 0.31, 10.5, 11.0, 11.4], "r²SCAN+rVV10": [0.13, 0.35, 10.1, 10.7, 11.1], "optB88-vdW": [0.03, 0.34, 10.2, 10.7, 11.2], "RPBE": [0.09, 0.32, 10.4, 10.9, 11.3], "bonds_at_the_saddle": "Si–H 2.15 Å", "log10_prefactor": 13.7}, {"step": "SiH* → Si* + H*", "times": "4", "rev-vdW-DF2": [-0.06, 0.19, 11.5, 11.9, 12.1], "r²SCAN+rVV10": [-0.04, 0.22, 11.2, 11.6, 11.8], "optB88-vdW": [-0.04, 0.22, 11.2, 11.6, 11.8], "RPBE": [-0.04, 0.19, 11.6, 11.9, 12.1], "bonds_at_the_saddle": "Si–H 1.98 Å", "log10_prefactor": 13.5}, {"step": "2 H* → H2*", "times": "16/3", "rev-vdW-DF2": [0.09, 0.53, 7.7, 8.7, 9.4], "r²SCAN+rVV10": [0.08, 0.51, 8.0, 8.9, 9.5], "optB88-vdW": [0.07, 0.58, 7.2, 8.2, 9.0], "RPBE": [0.02, 0.5, 8.0, 8.9, 9.6], "bonds_at_the_saddle": "H–H 1.12 Å", "log10_prefactor": 13.3}, {"step": "H2* → H2(g)", "times": "16/3", "rev-vdW-DF2": [0.39, 0.39, 10.4, 10.9, 11.3], "r²SCAN+rVV10": [0.43, 0.43, 9.9, 10.5, 11.0], "optB88-vdW": [0.38, 0.38, 10.4, 11.0, 11.3], "RPBE": [0.17, 0.17, 12.7, 12.8, 12.9], "log10_prefactor": 14.3}, {"step": "Ti* → Ti(s)", "reaction_energy_eV": {"rev-vdW-DF2": -0.28, "r²SCAN+rVV10": -0.21, "optB88-vdW": -0.27, "RPBE": -0.27}}, {"step": "1/2 Ti(s) + Si* → 1/2 TiSi2(s)", "times": "2", "reaction_energy_eV": {"rev-vdW-DF2": -0.21, "r²SCAN+rVV10": -0.22, "optB88-vdW": -0.13, "RPBE": -0.18}}]}]}, "competing_reactions": {"fastest_steps_of_each_reactant_and_ligand": {"TiBr4*": [{"step": "TiBr4* → TiBr3* + Br*, with no saddle by assumption", "values": "as above"}, {"step": "TiBr4* → TiBr3* + Br*", "rev-vdW-DF2": [-0.84, 0.26, 9.7, 10.2, 10.6], "r²SCAN+rVV10": [-0.89, 0.33, 9.0, 9.7, 10.1], "optB88-vdW": [-0.96, 0.21, 10.3, 10.7, 11.0], "RPBE": [-1.28, 0.08, 11.6, 11.8, 11.9], "bonds_at_the_saddle": "Ti–Br 3.66 Å", "log10_prefactor": 12.5}, {"step": "TiBr4* + Si* → TiBr3* + SiBr*", "rev-vdW-DF2": [0.54, 1.06, 1.6, 3.5, 4.9], "r²SCAN+rVV10": [0.68, 1.11, 1.1, 3.2, 4.6], "optB88-vdW": [0.42, 1.05, 1.6, 3.6, 5.0], "RPBE": [0.21, 1.08, 1.4, 3.4, 4.8], "bonds_at_the_saddle": "Ti–Br 4.17 Å, Br–Si 2.84 Å", "log10_prefactor": 12.9}, {"step": "TiBr4* → TiBr4(g)", "rev-vdW-DF2": [3.56, 3.56, -19.7, -13.3, -8.8], "r²SCAN+rVV10": [3.77, 3.77, -22.0, -15.2, -10.4], "optB88-vdW": [3.51, 3.51, -19.2, -12.8, -8.4], "RPBE": [1.71, 1.71, 0.0, 3.0, 5.0], "log10_prefactor": 18.0}], "Si3H8*": [{"step": "Si3H8* → SiH3SiH2SiH2* + H*", "rev-vdW-DF2": [-0.61, 0.12, 13.0, 13.1, 13.1], "r²SCAN+rVV10": [-0.5, 0.28, 11.3, 11.7, 12.0], "optB88-vdW": [-0.65, 0.09, 13.0, 13.1, 13.1], "RPBE": [-0.66, 0.11, 13.0, 13.1, 13.1], "bonds_at_the_saddle": "Si–H 1.93 Å", "log10_prefactor": 14.1}, {"step": "Si3H8* → SiH3SiHSiH3* + H*, with no saddle by assumption", "values": "as above"}, {"step": "Si3H8* → SiH3SiHSiH3* + H*", "rev-vdW-DF2": [-0.62, 0.12, 12.1, 12.3, 12.5], "r²SCAN+rVV10": [-0.6, 0.14, 11.9, 12.1, 12.3], "optB88-vdW": [-0.65, 0.11, 12.2, 12.4, 12.6], "RPBE": [-0.61, 0.12, 12.1, 12.3, 12.5], "bonds_at_the_saddle": "Si–H 2.16 Å", "log10_prefactor": 13.4}, {"step": "Si3H8* → Si3H8(g)", "rev-vdW-DF2": [2.23, 2.23, -4.1, 0.1, 3.0], "r²SCAN+rVV10": [2.44, 2.44, -6.4, -1.8, 1.4], "optB88-vdW": [1.89, 1.89, -0.5, 3.1, 5.5], "RPBE": [0.68, 0.68, 12.4, 13.1, 13.1], "log10_prefactor": 19.7}]}, "the_precursor_alone": {"about": "One dose and purge of the precursor on the clean face at 400 °C, in rev-vdW-DF2's simulation.", "gases_given_off_less_taken_up_per_nm2": {"TiBr4(g)": -2.5, "TiBr3(g)": 0.72, "SiBr2(g)": 0.039, "SiBr4(g)": 0.008}, "left_on_each_nm2": {"Si*": 4.4, "TiBr3*": 1.8, "TiBr2*": 0.97, "Br*": 0.38}, "doubt": "For its gases to leave at 400 °C, the model's crowding has to weaken their binding: TiBr3's by at least 1.9 eV. On a real face they may stay, or react in another way.", "one_of_its_routes": "TiBr4(g) → TiBr3* + Br*", "steps": [{"step": "TiBr4(g) → TiBr4*", "values": "as above"}, {"step": "TiBr4* → TiBr3* + Br*, with no saddle by assumption", "values": "as above"}]}, "by_thermodynamics": {"about": "Each reactant's most favourable overall reaction by itself or with the film, whatever its rate, among the calculated solids and this network's gases, by rev-vdW-DF2's free energy at 300 °C.", "TiBr4": "none", "Si3H8": {"reaction": "Si3H8(g) → 3 Si(s) + 4 H2(g)", "electronic energy, and free energy at 200, 300 and 400 °C with each gas at 1 bar, in eV": {"rev-vdW-DF2": [-0.87, -2.29, -2.55, -2.82], "r²SCAN+rVV10": [-0.72, -2.15, -2.41, -2.68], "optB88-vdW": [-0.78, -2.2, -2.47, -2.74], "RPBE": [-0.21, -1.63, -1.89, -2.16]}, "agreement": "The functionals agree on the sign at 300 °C, where they differ by up to 0.66 eV, or 28% of its mean size."}}, "decomposition_in_the_gas": {"method": "Single points in Gaussian bases in our DFT code, on PBE0-D3(BJ) structures, for the single steps that a search with the learned potential OrbMol-v2 found likeliest. Saddles have transition-state theory's rates, and bonds that break without one a ceiling, from rejoining at every collision. The rates are for 10 Pa of the vapour in 100 Pa of N2, and are forward ones alone, so less is lost where the products rejoin. Surfaces, chains and routes of several steps aren't counted, and can be far faster. Against 5 measured rates of silanes' and aluminium alkyls' eliminations at high pressure, the rates were off by a mean factor of 18.1 in ωB97M-V, 19.8 in PBE0-D3(BJ) and 86.0 in r²SCAN-D4. As free-energy barriers, in ωB97M-V, 8 differences between them of over 0.2 eV (0.68 on average) were 29% off, and 100% had the right sign. So ωB97M-V missed our pass mark (tenfold, with differences under 50% off and 85% right in sign). No transition metal's rate was checked, nor the slowing at low pressure. These rates aren't in the simulation.", "TiBr4": {"fastest_at_400_°C": "TiBr4 → TiBr3 + Br", "doubts": ["Some of these results are doubtful; see the notes after them."], "log10 of a ceiling on the calculated channels' forward rate per second at 200, 300 and 400 °C": {"ωB97M-V": [-13.8, -9.1, -5.9], "PBE0-D3(BJ)": [-16.9, -11.6, -7.9], "r²SCAN-D4": [-20.5, -14.4, -10.3], "ωB97M(2)": [-18.9, -13.2, -9.3], "CCSD(T)": [-18.2, -12.6, -8.8]}, "notes_on_the_results": {"doubts": ["ωB97M-V's energy of TiBr4 → TiBr3 + Br is 44 kJ/mol below CCSD(T)'s 334 (both electronic), so the main value is unsure."]}}, "Si3H8": {"fastest_at_400_°C": "Si3H8 → SiH3SiH + SiH4", "log10 of a ceiling on the calculated channels' forward rate per second at 200, 300 and 400 °C": {"ωB97M-V": [-6.4, -2.3, 0.6], "PBE0-D3(BJ)": [-8.8, -4.2, -1.2], "r²SCAN-D4": [-8.9, -4.2, -1.1], "ωB97M(2)": [-6.9, -2.7, 0.2], "CCSD(T)": [-7.0, -2.7, 0.2]}}}}, "simulated_growth": {"about": "Simulated every 25 °C. Growth is the metal's atoms a nm² in the last cycle, and counts from 0.15. It's unlimited, as in chemical vapour deposition, if it's over 30 or if a dose of the precursor by itself still deposits over a quarter as much after 200 to 1,900 s of it, on the shared steps, which lack any traps or routes that this cycle's add. That deposit may then still be changing, by tenfold or more. What one reactant deposits otherwise is named at about that share, and etching is a net loss of the metal. Such rates assume an endless supply of gas. Self-limited growth needn't be saturated, since the cycle may clear the residues that stop a reactant by itself. A window is where growth is self-limited, the metal's share of the deposit is within 9 at.% of the film's, the precursor doesn't go on depositing with its residues, and no foreign solid is named. One is named only if it's favoured at the end of every dose (in unlimited growth, of the precursor's), among the elements and the incomplete set of compounds, nearly all binary, that were calculated. The face also has to hold over one atom a nm² of each of its foreign elements, even if only in whole ligands, so a solid may be favoured within a window too. Of several, the one that gains most for each of its atoms is named, though another may be more stable. All four functionals put every checked deposition from a halide, a carbonyl or RuO4 too far uphill, by about half of its enthalpy's mean size, so a lack of growth, or etching, may be false even where they agree.", "doubt": "Up to 400 °C the film is etched as TiBr3 in only some functionals (400 °C in RPBE), so that may be their error. Whether rev-vdW-DF2 has a window rests on which adsorbates are assumed to crowd each other.", "rev-vdW-DF2": {"°C": [100, 150, 200, 250, 300, 350, 400], "Ti in a cycle": [0, 0, 0, 0, 0, 0.021, 0.18], "Si in a cycle": [0, 0, 0, 0, 0, 0.043, 0.36], "Ti from the precursor alone": [0, 0, 0, 0, 0, -0.16, "etches all within reach"], "at_375_°C_where_the_cycles_give_no_growth": {"left_on_each_nm2": {"Si*": 14, "TiBr3*": 2.6, "TiBr2*": 0.19, "Br*": 0.18}, "most_limiting_step": "TiBr* → Ti* + Br*, in the dose and purge of Si3H8. Its barrier on the bare face is 0.75 eV. Made ten times faster both ways, it raises the growth a few cycles later from 0.058 to 0.2, the most of 22 tried that pile up no residue. Over the last 20 of 200 more cycles the mean growth is 0.2 with that haste, and 0.058 without. It makes a bare adatom, which real growth may not need."}}, "r²SCAN+rVV10": {"outcomes": {"50 to 425 °C": "no growth of TiSi2", "450 to 500 °C": "etching", "525 to 650 °C": "etching; a dose converts or removes nearly all of the main solid within reach, so the amounts may depend on that assumed depth"}, "°C": [100, 150, 200, 250, 300, 350, 400], "Ti in a cycle": [0, 0, 0, 0, 0, 0, -0.014], "Si in a cycle": [0, 0, 0, 0, 0, 0, -0.029], "Ti from the precursor alone": [0, 0, 0, 0, 0, -0.1, "etches all within reach"], "at_400_°C_where_the_cycles_give_no_growth": {"left_on_each_nm2": {"Si*": 14, "TiBr3*": 2.6, "Br*": 0.36}}}, "optB88-vdW": {"outcomes": {"50 to 400 °C": "no growth of TiSi2", "425 to 475 °C": "self-limited growth", "500 to 525 °C": "self-limited growth; a dose converts or removes nearly all of the main solid within reach, so the amounts may depend on that assumed depth", "550 to 650 °C": "etching; a dose converts or removes nearly all of the main solid within reach, so the amounts may depend on that assumed depth"}, "°C": [100, 150, 200, 250, 300, 350, 400], "Ti in a cycle": [0, 0, 0, 0, 0, 0.0083, 0.041], "Si in a cycle": [0, 0, 0, 0, 0, 0.017, 0.081], "Ti from the precursor alone": [0, 0, 0, 0, -0.0057, -0.23, "etches all within reach"], "at_400_°C_where_the_cycles_give_no_growth": {"left_on_each_nm2": {"Si*": 14, "TiBr3*": 2.5, "Br*": 0.36, "TiBr2*": 0.12}, "most_limiting_step": "TiBr* → Ti* + Br*, in the dose and purge of Si3H8. Its barrier on the bare face is 0.74 eV. Made ten times faster both ways, it raises the growth a few cycles later from 0.041 to 0.2, the most of 21 tried that pile up no residue. Over the last 20 of 200 more cycles the mean growth is 0.2 with that haste, and 0.041 without. It makes a bare adatom, which real growth may not need."}}, "RPBE": {"outcomes": {"50 to 275 °C": "no growth of TiSi2", "400 °C": "etching", "425 to 650 °C": "etching; a dose converts or removes nearly all of the main solid within reach, so the amounts may depend on that assumed depth"}, "°C": [100, 150, 200, 250, 300, 350, 400], "Ti in a cycle": [0, 0, 0, 0, 0.15, 1.2, -1.1], "Si in a cycle": [0, 0, 0, 0, 0.31, 2.4, -2.1], "Ti from the precursor alone": [0, 0, 0, -0.015, "etches all within reach", "etches all within reach", "etches all within reach"], "at_275_°C_where_the_cycles_give_no_growth": {"left_on_each_nm2": {"Si*": 14, "TiBr3*": 1.3, "TiBr2*": 1.0, "Br*": 0.62}, "most_limiting_step": "TiBr* → Ti* + Br*, in the dose and purge of Si3H8. Its barrier on the bare face is 0.76 eV. Made ten times faster both ways, it raises the growth a few cycles later from 0.017 to 0.13, the most of 19 tried that pile up no residue. Over the last 20 of 200 more cycles the mean growth is 0.13 with that haste, and 0.017 without. It makes a bare adatom, which real growth may not need."}}, "rev-vdW-DF2, if every adsorbate crowds every other": {"50 to 400 °C": "no growth of TiSi2", "425 to 525 °C": "self-limited growth", "550 °C": "etching", "575 to 650 °C": "etching; a dose converts or removes nearly all of the main solid within reach, so the amounts may depend on that assumed depth"}}, "one_simulated_cycle": {"about": "Cycle 7 of rev-vdW-DF2's simulation at 400 °C, on each nm². Only the largest amounts are given.", "doses": [{"dose": "TiBr4", "gases_given_off_less_taken_up": {"TiBr4(g)": -1.2, "TiBr3(g)": 1.0, "SiBr2(g)": 0.75}, "left_after_its_purge": {"Si*": 13, "TiBr3*": 2.6, "Br*": 0.22, "TiBr2*": 0.13}, "change_in_solids": {"TiSi(s)": 0.029, "TiSi2(s)": -0.025}}, {"dose": "Si3H8", "gases_given_off_less_taken_up": {"H2(g)": 1.6, "Si3H8(g)": -0.4, "SiBr2(g)": 0.1, "HBr(g)": 0.011}, "left_after_its_purge": {"Si*": 14, "TiBr3*": 2.4, "Br*": 0.54, "TiBr2*": 0.18}, "change_in_solids": {"TiSi2(s)": 0.2, "TiSi(s)": -0.029}}]}, "simulated_window_up_to_400_°C": {"rev-vdW-DF2": "400 °C", "r²SCAN+rVV10": "none", "optB88-vdW": "none", "RPBE": "300 to 375 °C", "agreement": "The functionals disagree on whether there is one.", "rev-vdW-DF2, if every adsorbate crowds every other": "none", "rev-vdW-DF2, if a metal atom can join or leave the film with one halogen, as at a kink": "300 to 400 °C"}}